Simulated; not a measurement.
{"property": "capture of carriers at a defect's level", "host": "monoclinic HfO₂", "formula": "HfO2", "space_group": "P2_1/c", "defect": "W on a site of Hf next to a vacancy of O", "symbol": "W_Hf–v_O", "level": "(+3/+2)", "lies_on": "site 2 of O's 2 kinds (3 Hf at a mean 2.08 Å in the crystal)", "series": ["Capture at the levels of W_Hf–v_O in monoclinic HfO₂", "Capture at the (+3/+2) level of W_Hf in monoclinic HfO₂, alone and with a neighbouring defect", "Capture at the (+3/+2) level of v_O in monoclinic HfO₂, alone and with a neighbouring defect"], "method": "Every value is calculated by DFT, and not measured, in our plane-wave PAW DFT code. Each is under its method's name: the screened hybrid HSE06; DD-r²SCAN, which is r²SCAN with a share of 1/ε∞ = 0.22 of unscreened exact exchange; the middle-range hybrid HISS; or plain r²SCAN, whose gap is too narrow. The cell has 144 sites, on r²SCAN's lattice, with one mean-value k-point and smooth cutoffs centred on 510 eV (HSE06 and HISS) and 540 eV (DD-r²SCAN and r²SCAN). Each charge's start came from a search of many sites, shapes and spins in r²SCAN and HSE06, on an earlier build. HSE06 relaxed those starts. To find two states that a downhill path joins, one charge's structure is then given the other charge and relaxed. Each method relaxed both states at those spins, and followed each along the line through the minima, with closed shells kept unpolarised. Lower electronic states were searched for at both minima's structures, and not at the other points. The points take a looser SCF tolerance than the default, which moved a test's energy by under 0.2 meV. Where the carrier leaves its orbital on the defect, the difference of the two curves is extended as a straight line. Levels have Kumagai and Oba's correction (Phys. Rev. B 89, 195205), and count from that method's own band edges. The ions beyond the cell are added, as a second vibration that a point charge displaces, to the relaxation energies, Huang–Rhys factors, light, barriers and cross-sections. Cross-sections follow Alkauskas, Yan and Van de Walle (Phys. Rev. B 90, 075202), on each method's anharmonic curves. All take HSE06's electron–phonon coupling with the bands within 26 meV of the edge, uncorrected for the cell's charge, and a point charge's Sommerfeld factor at HSE06's harmonic mean mass. That analysis is by our own code. There is no spin–orbit coupling, dispersion term, vibrational entropy or narrowing of the gap by vibrations.", "lab_check": {"result": "This kind missed most of the marks that were set before it was compared with measurements. Only its levels passed. The figures are HSE06's, mostly for Si, Ge and GaN, and no gate oxide or silicon nitride was checked.", "levels": "Passed in HSE06 and DD-r²SCAN, and missed in the other two. 55 of 57 were found, and missed by 0.13 eV on average (10% of the gap), and by up to 0.67. DD-r²SCAN's missed by 0.13, HISS's by 0.18 and r²SCAN's by 0.28. Differences within a host missed by 0.14 eV, which is 90% of their mean size, though those over 0.2 eV had the right sign in 93% of pairs. The only three in oxides (Ga₂O₃ and ZnO) were all about 0.4 eV too shallow (34 to 71% of their depth). HSE06's gaps of GaN and AlN are 8% too narrow, and the other hybrids' 5 to 16% too wide. Oxides' gaps may be further off.", "relaxation_energies": "Missed. 20 were too large by 0.17 eV on average (53% of the measured mean), as an offset and not a factor, and the other hybrids' were larger still. In GaN about 0.07 eV of that comes from how the measured ones are defined. Changes within a host were good to 28%, and those over 0.1 eV had the right sign in 96% of pairs. Ten phonon energies were 37% too low, largely as they leave out the ions beyond the cell.", "light": "Missed. All 16 energies were too low, by 0.45 eV on average (17%; DD-r²SCAN's missed by 12% and HISS's by 11%) and by up to 1.3 in ZnO, though changes over 0.2 eV within a host all had the right sign. Ten widths in GaN were within 11% on average, but their order was unreliable.", "cross_sections": "Missed badly. 30 of 44 got a value. The 16 that release under three times their relaxation energy were off by a median factor of 10, and by up to 10⁵. The other 14 were off by a median factor of about 6,000, and by up to 10¹⁰ or more, nearly all too low, as were all 7 at attractive centres.", "barriers": "Missed. The cross-sections' own had a value for only 11, which missed by 0.02 eV on average, or as much as their size. Of the 16 classical barriers on the curves, 8 were under 0.1 eV, and the rest were 0.12 to 2.3 eV. So a high barrier or a small cross-section here doesn't show that the real capture is slow."}, "known_error": "A random sample, of 69 levels of 25 defects, was repeated in HSE06 in a cell about twice as large, at one k-point. In gaps over 2 eV the levels moved by 0.3% of the gap on average, the relaxation energies by 1.5% of their mean and the barriers by 5% of theirs. In narrower gaps those were 1.3%, 7% and 27%, the last mostly in a few cases. Cross-sections typically moved under twofold, but at worst by over 10⁵ (in Ge). By the later, fuller set of those repeats, about one in nine distances between the minima, and one in seven Huang–Rhys factors, moved by 10% or more. Searching 26 crossings in all coordinates changed their barriers by about 20% of their mean, and lowered 5 by over 0.1 eV. In a small cell, VASP's HSE06 repeated 172 sums of the two relaxation energies to 0.3% of their mean in the wider gaps, and to 0.5% in the narrower. In one more it ended in another electronic state, and was 55% higher. A barrier that rests on an extended curve is rough. Searching 61 defects again, with three times the random moves, found a lower state at 7 of their 183 stable charges (4%).", "definitions": "Q is the mass-weighted distance along the straight line from the higher charge's minimum (x = 0) to the lower's (x = 1). A charge's relaxation energy is its energy at the other's structure above its own minimum. Its phonon energy is from the cell's curvature along Q about that minimum, and its Huang–Rhys factor counts the phonons in its relaxation. A barrier on the curves is the least classical energy at which the two states meet, with the carrier at its band's edge. Tunnelling or a crossing off the line can make a real activation energy far lower, and a repulsive centre's field adds to it. Marcus's is (released − λ)²/4λ, for the mean relaxation energy λ, where the two are within twofold. A capture is inverted if it releases more than the final charge's relaxation energy. Light's energies are vertical ones, between the level and that band's edge. They're given where they lie in the gap and both charges keep the carrier on the defect, and don't show that it glows. A width is at half height, for a Gaussian. It takes one vibration along the line for all those in the cell, and so is narrower than they would give wherever soft and stiff ones both take part. A cross-section is for direct capture by many phonons alone, into one final structure, and is the coefficient over √(3kT/m), with the density-of-states mass. It leaves out capture through excited or hydrogen-like states, other vibrations, Auger capture and light, so a real one can be far larger. The carrier is taken to be in its band, though many oxides trap holes by themselves. A host's atom between the sites, with an empty site beside it, has sometimes just swung aside by about 1 Å, with its bonds whole. A small v is a vacancy.", "notes_with_values_in_HSE06_unless_they_name_another_method": ["In this host HSE06 traps a hole with no defect, about 0.11 eV from its band's edge. So a defect binds one only by as much as its level is deeper than that.", "Some of these results are doubtful; see the notes after them."], "band_gap_eV": {"HSE06": 5.72, "DD-r²SCAN": 6.58, "HISS": 6.58, "r²SCAN": 4.59}, "level_above_valence_band_eV": {"HSE06": 2.9, "DD-r²SCAN": 3.22, "HISS": 3.31, "r²SCAN": 2.22}, "distance_between_the_minima_u½Å": {"HSE06": 2.18, "DD-r²SCAN": 2.17, "HISS": 2.15, "r²SCAN": 2.14}, "longest_move_of_an_atom_Å": {"HSE06": 0.14, "DD-r²SCAN": 0.14, "HISS": 0.14, "r²SCAN": 0.13}, "part_of_each_relaxation_energy_from_ions_beyond_the_cell_eV": 0.28, "states": [{"charge": 3, "net_spin_μB": 1, "structure_in_HSE06": "One W lies on a 7-fold site of Hf, with 6 O at 1.87 to 2.12 Å. A 3-fold site of O is empty, 2.32 Å from the W.", "relaxation_energy_eV": {"HSE06": 1.06, "DD-r²SCAN": 1.1, "HISS": 1.15, "r²SCAN": 0.97}, "phonon_energy_meV": {"HSE06": 37, "DD-r²SCAN": 39, "HISS": 40, "r²SCAN": 36}, "Huang_Rhys_factor": {"HSE06": 24.0, "DD-r²SCAN": 24.0, "HISS": 25.0, "r²SCAN": 23.0}}, {"charge": 2, "net_spin_μB": 2, "structure_in_HSE06": "One W lies on a 7-fold site of Hf, with 6 O at 1.95 to 2.19 Å. A 3-fold site of O is empty, 2.23 Å from the W.", "relaxation_energy_eV": {"HSE06": 1.05, "DD-r²SCAN": 1.1, "HISS": 1.15, "r²SCAN": 0.96}, "phonon_energy_meV": {"HSE06": 37, "DD-r²SCAN": 38, "HISS": 40, "r²SCAN": 35}, "Huang_Rhys_factor": {"HSE06": 24.0, "DD-r²SCAN": 25.0, "HISS": 25.0, "r²SCAN": 22.0}}], "electron_capture": {"reaction": "W_Hf–v_O(+3) + e⁻ → W_Hf–v_O(+2)", "centre": "attractive", "energy_released_eV": {"HSE06": 2.82, "DD-r²SCAN": 3.36, "HISS": 3.27, "r²SCAN": 2.37}, "barrier_rests_on_an_extended_curve_in": "DD-r²SCAN and HISS", "Marcus's_barrier_eV": {"HSE06": 0.74, "DD-r²SCAN": 1.17, "HISS": 0.97, "r²SCAN": 0.51}, "emitted_light_eV": {"HSE06": 1.77, "DD-r²SCAN": 2.26, "HISS": 2.11, "r²SCAN": 1.41}, "its_width_at_0_K_eV": {"HSE06": 0.53, "DD-r²SCAN": 0.55, "HISS": 0.56, "r²SCAN": 0.5}, "absorbed_light_that_frees_the_carrier_eV": {"HSE06": 3.87, "DD-r²SCAN": 4.46, "HISS": 4.42, "r²SCAN": 3.34}, "doubts_on_the_cross_section": "An attractive centre often captures much faster through its hydrogen-like states.", "direct_multiphonon_cross_section_at_300_K_cm²": {"HSE06": 1.5e-20, "DD-r²SCAN": 4.6e-24, "HISS": 2.1e-22, "r²SCAN": 1.5e-18}, "its_range_among_the_hybrids_in_decades": 3.5, "in_HSE06": {"coupling_eV_per_u½Å": 0.025, "coupling_taken_at": "W_Hf–v_O(+2)", "Sommerfeld_factor_at_300_K": 31.0, "coefficient_at_300_K_cm³_per_s": 1.4e-13, "cross_section_cm²": {"150 K": 2.9e-21, "450 K": 1.2e-19}, "its_activation_energy_near_300_K_eV": 0.11}}, "hole_capture": {"reaction": "W_Hf–v_O(+2) + h⁺ → W_Hf–v_O(+3)", "centre": "repulsive", "energy_released_eV": {"HSE06": 2.9, "DD-r²SCAN": 3.22, "HISS": 3.31, "r²SCAN": 2.22}, "Marcus's_barrier_eV": {"HSE06": 0.81, "DD-r²SCAN": 1.03, "HISS": 1.01, "r²SCAN": 0.41}, "emitted_light_eV": {"HSE06": 1.85, "DD-r²SCAN": 2.12, "HISS": 2.16, "r²SCAN": 1.25}, "its_width_at_0_K_eV": {"HSE06": 0.53, "DD-r²SCAN": 0.55, "HISS": 0.56, "r²SCAN": 0.51}, "absorbed_light_that_frees_the_carrier_eV": {"HSE06": 3.95, "DD-r²SCAN": 4.32, "HISS": 4.46, "r²SCAN": 3.17}, "doubts_on_the_cross_section": "A point charge overstates the repulsion of so heavy or weakly screened a carrier.", "direct_multiphonon_cross_section_at_300_K_cm²": {"HSE06": "under 1e-24", "DD-r²SCAN": "under 1e-24", "HISS": "under 1e-24", "r²SCAN": 3.7e-24}, "in_HSE06": {"coupling_eV_per_u½Å": 0.016, "coupling_taken_at": "W_Hf–v_O(+3)", "Sommerfeld_factor_at_300_K": 6.9e-06}}, "agreement_between_methods": {"the_level_lies": {"in the gap's upper half": "HSE06 and HISS", "in the gap's lower half": "DD-r²SCAN and r²SCAN"}, "the_lower_barrier_on_the_curves_is": {"neither, within 0.05 eV or both too high": "HSE06 and HISS", "the hole's": "DD-r²SCAN and r²SCAN"}, "the_electron's_capture_is": {"inverted": "HSE06, DD-r²SCAN, HISS and r²SCAN"}, "the_hole's_capture_is": {"inverted": "HSE06, DD-r²SCAN, HISS and r²SCAN"}, "range_of_λ_among_the_hybrids_as_percent_of_its_mean": 9}, "atoms_in_HSE06": {"orbital_that_takes_the_carrier": "By Löwdin's projections at x = 0.5 and one k-point, which can make like atoms differ, it has 67% on W1 (mostly d) and 7% on O1 (mostly p), and 1% on the half of the atoms that is furthest from the defect.", "bonds_and_near_distances_that_change_most_Å_from_+3_to_+2": ["Hf5–O1 2.255 → 2.139", "Hf3–O1 2.284 → 2.179", "Hf4–O3 2.384 → 2.293", "Hf1–W1 4.362 → 4.273", "O2–W1 1.925 → 2.013", "O3–W1 1.949 → 2.034", "O1–W1 1.871 → 1.954", "Hf2–W1 3.603 → 3.520"], "shortest_distances_between_a_vacancy's_neighbours_Å": ["Hf–W 3.60 → 3.52 (3.31 in the perfect crystal)", "Hf–Hf 3.75 → 3.74 (3.41 in the perfect crystal)", "Hf–W 4.36 → 4.27 (3.91 in the perfect crystal)"], "columns": "atom | place at x = 0, in Å from the defect's middle | move to x = 1, in Å | moments at x = 0 and 1, in μB | Bader charges likewise", "nearest_atoms": ["W1 | -0.98 0.60 -0.16 | 0.08 -0.03 0.03 | 0.75 1.48 | 2.80 2.42", "O1 | 0.38 1.72 -0.79 | 0.02 0.12 -0.05 | 0.01 0.06 | -1.24 -1.30", "O2 | -2.31 1.59 0.81 | 0.00 -0.01 0.06 | 0.03 0.06 | -1.28 -1.33", "O4 | -0.03 1.04 1.58 | 0.00 0.00 0.05 | 0.03 0.04 | -1.32 -1.34", "O5 | -1.90 1.54 -1.73 | 0.01 -0.01 -0.01 | 0.03 0.04 | -1.34 -1.35", "O7 | 2.93 -1.04 0.96 | 0.02 -0.01 0.00 | 0.00 0.01 | -1.42 -1.43", "Hf1 | 2.27 -2.27 -0.65 | -0.01 0.01 0.00 | 0.01 0.03 | 2.75 2.74", "Hf2 | 1.73 0.14 2.18 | 0.00 -0.01 0.00 | 0.03 0.05 | 2.76 2.74", "O8 | 1.34 -1.32 -2.26 | 0.00 0.00 0.00 | 0.01 0.01 | -1.37 -1.37", "Hf3 | -0.33 2.64 -2.76 | 0.01 -0.01 0.02 | 0.01 0.02 | 2.78 2.78", "Hf4 | -0.29 -2.53 -2.70 | -0.02 0.02 0.01 | 0.00 0.01 | 2.77 2.78", "Hf5 | 2.17 3.07 -0.52 | -0.04 0.00 -0.02 | 0.00 0.01 | 2.79 2.78"]}, "curves_in_HSE06": {"columns": "x | Q in u½Å | the cell's energy in eV above its own minimum, of W_Hf–v_O(+3) | of W_Hf–v_O(+2). Brackets mark a point that the curve leaves out, as one charge's electrons are changing their state there or before it, and a dash one that wasn't obtained.", "points": ["-1.77 | -3.87 | 2.604 | –", "-1.31 | -2.86 | 1.404 | (3.777)", "-0.86 | -1.88 | 0.604 | 2.582", "-0.42 | -0.92 | 0.143 | 1.531", "0.00 | 0.00 | 0.000 | 0.765", "0.25 | 0.55 | 0.049 | 0.432", "0.75 | 1.64 | 0.437 | 0.048", "1.00 | 2.18 | 0.772 | 0.000", "1.43 | 3.11 | 1.554 | 0.140", "1.88 | 4.11 | 2.674 | 0.599", "2.35 | 5.13 | 4.108 | 1.399", "2.84 | 6.20 | (5.755) | 2.599"]}, "host_crystal": {"primitive_cell_Å": ["5.1136 0.0000 -0.0068", "0.0000 5.1816 0.0000", "-0.8647 0.0000 5.2237"], "supercell_matrix": [[-1, 2, -1], [1, 2, 1], [2, -1, -1]], "nearest_image_Å": 12.4, "means_over_directions_in_r²SCAN": {"optical_permittivity": 4.55, "static_permittivity": 17.6, "mean_longitudinal_optical_phonon_meV": 83}, "masses_of_one_band_and_valley_in_HSE06": {"electron": {"density_of_states": 1.6, "harmonic_mean": 1.3}, "hole": {"density_of_states": 3.1, "harmonic_mean": 2.7}}}, "notes_on_the_results": {"notes_with_values_in_HSE06_unless_they_name_another_method": ["In the search for starts W_Hf–v_O(+2) had another spin within 0.1 eV, so its spin is undecided.", "In r²SCAN the search's lowest W_Hf–v_O(+2) had a net spin of 0 μB, but that method's values here are at HSE06's spin.", "In the search for starts this pair at +3 lay above its separated parts at every Fermi level, so there it isn't bound, and would last only while they can't move."]}, "run_times": ["HSE06 relaxation and search for lower electronic states in our DFT code, 3 runs (143 atoms): 31 to 72 s each on one H100.", "HSE06 in our DFT code: both charges' relaxations, the points of both curves, and the searches for lower electronic states (143 atoms): 341 s on one H100.", "HSE06 relaxation of the perfect supercell, and band edges in the primitive cell, in our DFT code (144 atoms): 19 s on one H200.", "HSE06 electron–phonon couplings with the band edges in our DFT code (143 atoms): 227 s on one H100.", "DD-r²SCAN in our DFT code: both charges' relaxations, the points of both curves, and the searches for lower electronic states (143 atoms): 402 s on one H100.", "DD-r²SCAN relaxation of the perfect supercell, and band edges in the primitive cell, in our DFT code (144 atoms): 17 s on one H200.", "HISS in our DFT code: both charges' relaxations, the points of both curves, and the searches for lower electronic states (143 atoms): 437 s on one H100.", "HISS relaxation of the perfect supercell, and band edges in the primitive cell, in our DFT code (144 atoms): 49 s on one H200.", "r²SCAN in our DFT code: both charges' relaxations, the points of both curves, and the searches for lower electronic states (143 atoms): 1,542 s on 32 vCPUs (AMD EPYC 9755).", "r²SCAN relaxation of the perfect supercell, and band edges in the primitive cell, in our DFT code (144 atoms): 20 s on 32 vCPUs (AMD EPYC)."]}